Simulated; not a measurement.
{"material": "amorphous SiO₂/largely crystalline HfO₂ with an oxide layer of 50% Ca and 50% Mg, at 10.9×10¹⁴ cations/cm²", "family": "thinner and thicker dipole layers between amorphous silica and largely crystalline hafnia", "design": {"dopant": "Ca", "codopant": "Mg", "share": 50, "cations": 12}, "added_cations_1e14_per_cm2": {"Ca": 5.44, "Mg": 5.44}, "method": "Learned potentials made this structure. NEP89 quenched the two films, and PET-MAD relaxed them, and then, with every mass set to 25 u, melted the middle of the stack at 5000 K, held it at 3200 K for 4.5 ps, cooled it to 1400 K in 9 ps and then to 100 K, and relaxed it. r²SCAN at 500 eV (PAW, Γ point, dipole correction) then relaxed it for up to 12 steps, towards 0.12 eV/Å. Atoms tagged 0 stayed where the potentials put them, and those tagged 2 moved as one body. The undoped stacks' and crystalline oxides' values were calculated beforehand in the DFT code, with the same PAW files. A threshold shift is the vacuum step of a blank, which is the same stack with a layer of HfO₂, less this stack's. The blank's layer has as many cations as this one. What HSE06 adds to the blank is taken from a blank with eight. No cell was tested for whether bonds still join the silica to the hafnia.", "check_against_measurements": "At this dose the method failed its check. With La, Al and Y, mean shifts from the blank were 0.37 V off, where predicting no shift gives 0.29, though the three came out in the measured order. From the stack with no layer, which wasn't the check's zero, they were 0.20 V off. The measured values were interpolated or scaled from other doses, and the other elements and quantities are unchecked at this one. No measured shift was compared for Ca. Measured with Mg alone, in other stacks: −0.2 V (Ritzenthaler et al., ICICDT 2015) and −0.5 V (Sato et al., VLSI Symposium 2008), both at unknown doses.", "limits": "There is no silicon channel, gate metal or fixed charge, and the layer was put at the interface by hand. The potentials have no explicit long-range electrostatics. PET-MAD's energies favour large dipoles more than r²SCAN's do, so it probably exaggerates differences between layers. The slab's free faces can set its gap. The melt's height is fixed by an assumed volume for each oxide, which the added thickness mostly repeats.", "note": "This is one small glass. Its step scatters from glass to glass by 0.6 to 1.2 V, depending on the layer, so only the mean of many is a prediction. A state's shares are as the DFT code divides it among the atoms, and another division would give other shares.", "zero_of_the_shifts": "The blank only adds HfO₂ to HfO₂, which should shift nothing, yet its vacuum step lies 0.41 ± 0.05 V from that of the stack with no layer, for an unknown cause. So the zero of these shifts is unsure by about that much, and those from the blank were mostly more negative than the measured ones.", "threshold_shift_of_all_cells_V": {"mean": -1.0, "standard_error": 0.08, "cells": 127, "mean_from_the_stack_with_no_layer": -0.579}, "r2SCAN": {"vacuum_step_hafnia_less_silica_eV": -1.681, "slab_gap_eV": 3.235, "highest_filled_state_shares": {"O": 0.93, "Si": 0.03, "Hf": 0.0, "Mg": 0.0, "Ca": 0.03}, "lowest_empty_state_shares": {"O": 0.4, "Si": 0.0, "Hf": 0.6, "Mg": 0.0, "Ca": 0.0}, "threshold_shift_V": 0.324, "largest_force_left_eV_per_angstrom": 0.077, "dopants": {"Ca": {"effective_coordination_number": 4.85, "oxygen_bond_angstrom": 2.336, "share_of_its_oxygens_on_Si": 0.74, "share_of_its_oxygens_on_Hf": 0.44}, "Mg": {"effective_coordination_number": 3.8, "oxygen_bond_angstrom": 1.974, "share_of_its_oxygens_on_Si": 0.94, "share_of_its_oxygens_on_Hf": 0.19}}, "Si_O_Si_bridges": 34, "oxygens_on_one_Si": 28, "O_O_bonds": 0}, "structure_from_the_learned_potentials": {"cell_angstrom": [10.5, 10.5, 29.0], "elements": "O Si O Si O O O Si Si Si Si O O O O O O O Si O O O O O O O O Si Si O O O Si Si Si Si O O O O O Si O Si Si O O Si O O O Si Si Si O O Si O O O O O O O O O O Si Si O O Si O O O O Hf O Hf O Hf O O O O O O O Hf O O O O Hf O Hf Hf Hf Hf Hf O O O O O O O O Hf Hf O O O O O O O O Hf Hf O O Hf O Hf O O Hf O Hf O Hf O O Hf O Hf O Hf Hf O Hf O O Mg O O Ca O O Mg O Ca Mg Mg Ca Mg O Ca O O O O Ca Mg Ca O O", "tags": "111000110111011110001100110111010010110011110001111000000001000001000001122112111111121221121221221122221211112111222112122222222112112122121122111111111111111111111111", "positions_angstrom": [[8.559, 3.946, 12.945], [1.108, 0.423, 15.278], [3.143, 2.002, 10.454], [8.991, 2.382, 6.255], [5.299, 9.043, 7.154], [9.316, 6.219, 5.169], [8.796, 1.028, 9.744], [0.648, 5.242, 10.32], [4.609, 7.704, 7.737], [2.772, 7.507, 15.766], [2.743, 0.965, 9.351], [1.031, 8.978, 12.22], [9.418, 9.768, 7.517], [5.998, 3.862, 14.327], [9.429, 6.354, 12.954], [1.152, 6.686, 10.739], [4.258, 5.134, 9.577], [3.86, 3.095, 8.042], [1.38, 1.75, 6.614], [6.755, 5.609, 5.162], [2.536, 3.348, 14.146], [4.815, 7.576, 9.356], [10.026, 8.776, 5.168], [5.055, 3.831, 5.903], [6.932, 5.7, 9.644], [6.786, 2.514, 10.007], [8.08, 2.36, 7.609], [5.416, 6.176, 10.087], [9.898, 4.81, 13.048], [0.539, 1.975, 15.503], [10.437, 7.407, 7.367], [1.903, 3.8, 16.606], [5.292, 5.45, 5.835], [2.692, 6.386, 6.186], [6.438, 2.426, 14.898], [8.342, 5.941, 8.795], [5.428, 6.452, 11.693], [9.654, 5.413, 9.619], [0.071, 2.704, 6.528], [8.96, 0.892, 5.551], [1.763, 4.353, 9.528], [0.033, 10.196, 12.534], [0.394, 4.393, 11.744], [6.758, 8.44, 15.296], [9.948, 10.167, 6.018], [8.339, 5.241, 7.354], [8.464, 3.611, 5.336], [7.509, 1.581, 8.945], [6.693, 6.853, 15.555], [6.244, 8.674, 13.722], [7.325, 1.347, 14.007], [4.161, 2.634, 6.52], [5.199, 0.071, 7.669], [8.218, 5.172, 5.735], [0.951, 0.298, 6.016], [2.693, 2.35, 5.849], [10.4, 7.28, 5.736], [2.547, 5.174, 7.279], [3.906, 0.121, 8.648], [10.241, 8.729, 9.784], [8.208, 7.57, 8.636], [5.4, 6.366, 7.202], [3.919, 6.022, 5.152], [6.625, 0.3, 8.377], [1.715, 1.569, 8.178], [1.83, 10.257, 9.884], [4.995, 1.237, 6.543], [9.597, 8.398, 8.366], [3.162, 4.442, 8.607], [3.12, 7.67, 7.08], [1.366, 6.71, 5.334], [1.29, 3.426, 15.136], [5.437, 4.139, 17.963], [1.849, 9.706, 23.844], [1.85, 6.208, 23.848], [8.053, 8.194, 17.886], [4.274, 4.317, 19.694], [1.847, 2.706, 23.844], [6.752, 9.591, 18.489], [0.127, 6.248, 20.204], [4.066, 0.918, 19.693], [2.372, 7.596, 18.901], [2.844, 0.864, 17.787], [5.039, 6.159, 20.124], [3.024, 8.908, 16.646], [4.254, 4.458, 21.835], [7.352, 2.662, 16.282], [9.503, 4.464, 21.833], [3.0, 7.957, 23.42], [5.443, 9.758, 20.203], [8.163, 9.663, 19.995], [9.507, 7.956, 21.835], [0.501, 9.988, 16.468], [2.996, 0.956, 23.417], [6.774, 0.959, 22.031], [1.457, 6.138, 17.828], [0.414, 9.706, 22.315], [5.664, 6.208, 22.319], [4.108, 8.027, 19.762], [9.25, 7.872, 19.622], [9.5, 0.963, 21.832], [1.529, 4.458, 22.03], [9.54, 9.71, 23.783], [9.538, 2.71, 23.784], [8.124, 6.086, 19.475], [9.542, 6.208, 23.79], [5.398, 0.831, 18.095], [0.086, 7.89, 18.073], [1.467, 9.566, 18.387], [9.406, 4.6, 19.77], [6.778, 4.459, 22.029], [2.535, 4.807, 18.928], [0.175, 2.808, 20.201], [5.038, 1.779, 15.481], [4.25, 0.958, 21.834], [7.101, 6.208, 23.847], [4.291, 9.709, 23.792], [2.906, 9.803, 19.842], [6.673, 2.49, 18.211], [8.245, 0.958, 23.416], [0.182, 9.675, 20.05], [4.291, 6.205, 23.788], [8.25, 7.957, 23.418], [1.534, 7.957, 22.028], [2.996, 4.456, 23.418], [7.098, 2.71, 23.845], [6.781, 7.956, 22.03], [5.66, 2.709, 22.318], [7.1, 9.706, 23.845], [9.34, 0.924, 19.687], [2.942, 2.578, 19.796], [5.662, 9.707, 22.319], [8.005, 0.757, 18.048], [5.938, 9.538, 16.227], [0.411, 2.708, 22.315], [8.206, 2.902, 19.403], [8.248, 4.458, 23.418], [1.525, 0.957, 22.028], [1.417, 2.869, 18.497], [0.413, 6.209, 22.319], [5.5, 2.603, 20.115], [4.124, 0.175, 16.329], [4.256, 7.963, 21.837], [4.288, 2.707, 23.787], [4.73, 7.703, 13.011], [0.041, 4.517, 18.126], [3.439, 7.542, 14.329], [1.976, 2.639, 12.059], [2.652, 0.417, 14.928], [0.034, 0.001, 14.134], [10.014, 7.744, 11.724], [8.299, 9.092, 15.228], [7.083, 5.598, 13.41], [1.668, 8.495, 10.427], [7.677, 9.963, 13.472], [6.556, 6.32, 17.805], [9.908, 8.292, 16.217], [3.276, 6.218, 16.666], [4.096, 4.211, 15.665], [9.048, 9.56, 12.24], [0.171, 4.399, 14.449], [0.214, 1.105, 11.765], [0.326, 1.118, 18.364], [8.871, 0.952, 15.956], [10.488, 0.324, 9.826], [8.21, 2.182, 11.636], [1.141, 7.166, 15.922], [5.361, 8.106, 18.29]]}, "structure_after_r2SCAN": {"cell_angstrom": [10.5, 10.5, 29.0], "elements": "O Si O Si O O O Si Si Si Si O O O O O O O Si O O O O O O O O Si Si O O O Si Si Si Si O O O O O Si O Si Si O O Si O O O Si Si Si O O Si O O O O O O O O O O Si Si O O Si O O O O Hf O Hf O Hf O O O O O O O Hf O O O O Hf O Hf Hf Hf Hf Hf O O O O O O O O Hf Hf O O O O O O O O Hf Hf O O Hf O Hf O O Hf O Hf O Hf O O Hf O Hf O Hf Hf O Hf O O Mg O O Ca O O Mg O Ca Mg Mg Ca Mg O Ca O O O O Ca Mg Ca O O", "tags": "111000110111011110001100110111010010110011110001111000000001000001000001122112111111121221121221221122221211112111222112122222222112112122121122111111111111111111111111", "positions_angstrom": [[8.454, 3.878, 12.771], [0.928, 0.28, 15.197], [3.157, 2.012, 10.445], [8.991, 2.382, 6.255], [5.299, 9.043, 7.154], [9.316, 6.219, 5.169], [8.786, 1.01, 9.706], [0.643, 5.242, 10.33], [4.609, 7.704, 7.737], [2.628, 7.226, 15.645], [2.75, 0.964, 9.355], [0.906, 8.979, 12.262], [9.418, 9.768, 7.517], [5.83, 3.667, 14.226], [9.355, 6.285, 12.957], [1.136, 6.682, 10.786], [4.26, 5.132, 9.554], [3.86, 3.095, 8.042], [1.38, 1.75, 6.614], [6.755, 5.609, 5.162], [2.34, 3.163, 14.104], [4.835, 7.571, 9.354], [10.026, 8.776, 5.168], [5.055, 3.831, 5.903], [6.941, 5.686, 9.639], [6.753, 2.485, 9.995], [8.08, 2.36, 7.609], [5.423, 6.156, 10.053], [9.787, 4.727, 12.98], [0.445, 1.827, 15.627], [10.437, 7.407, 7.367], [1.721, 3.748, 16.529], [5.292, 5.45, 5.835], [2.692, 6.386, 6.186], [6.251, 2.226, 14.796], [8.342, 5.941, 8.795], [5.396, 6.361, 11.662], [9.655, 5.434, 9.626], [0.071, 2.704, 6.528], [8.96, 0.892, 5.551], [1.763, 4.369, 9.532], [-0.133, 10.183, 12.478], [0.359, 4.37, 11.73], [6.584, 8.266, 15.167], [9.948, 10.167, 6.018], [8.339, 5.241, 7.354], [8.464, 3.611, 5.336], [7.5, 1.581, 8.928], [6.494, 6.67, 15.358], [6.03, 8.602, 13.634], [7.183, 1.194, 13.907], [4.161, 2.634, 6.52], [5.199, 0.071, 7.669], [8.218, 5.172, 5.735], [0.951, 0.298, 6.016], [2.693, 2.35, 5.849], [10.4, 7.28, 5.736], [2.547, 5.174, 7.279], [3.906, 0.121, 8.648], [10.248, 8.734, 9.774], [8.208, 7.57, 8.636], [5.4, 6.366, 7.202], [3.919, 6.022, 5.152], [6.625, 0.3, 8.377], [1.715, 1.569, 8.178], [1.841, 10.27, 9.926], [4.995, 1.237, 6.543], [9.597, 8.398, 8.366], [3.162, 4.442, 8.607], [3.12, 7.67, 7.08], [1.366, 6.71, 5.334], [1.101, 3.284, 15.093], [5.145, 3.844, 17.802], [1.568, 9.394, 23.672], [1.569, 5.896, 23.676], [7.735, 7.875, 17.753], [3.991, 4.031, 19.532], [1.566, 2.393, 23.672], [6.47, 9.293, 18.341], [-0.154, 5.944, 20.022], [3.776, 0.63, 19.533], [2.088, 7.33, 18.706], [2.554, 0.623, 17.611], [4.765, 5.865, 19.96], [2.876, 8.663, 16.444], [3.973, 4.146, 21.662], [7.144, 2.446, 16.195], [9.223, 4.152, 21.661], [2.719, 7.644, 23.247], [5.157, 9.455, 20.042], [7.895, 9.35, 19.846], [9.226, 7.644, 21.663], [0.336, 9.715, 16.275], [2.716, 0.644, 23.244], [6.494, 0.646, 21.859], [1.218, 5.806, 17.66], [0.133, 9.394, 22.142], [5.384, 5.896, 22.146], [3.826, 7.726, 19.586], [8.967, 7.552, 19.428], [9.22, 0.65, 21.66], [1.248, 4.146, 21.858], [9.259, 9.398, 23.61], [9.257, 2.398, 23.612], [7.846, 5.76, 19.283], [9.261, 5.896, 23.618], [5.104, 0.558, 17.949], [-0.208, 7.592, 17.861], [1.188, 9.248, 18.23], [9.136, 4.293, 19.594], [6.498, 4.147, 21.856], [2.235, 4.548, 18.865], [-0.075, 2.503, 20.024], [4.857, 1.541, 15.342], [3.969, 0.645, 21.662], [6.82, 5.895, 23.675], [4.01, 9.397, 23.62], [2.632, 9.512, 19.654], [6.393, 2.204, 18.088], [7.965, 0.646, 23.244], [-0.087, 9.358, 19.876], [4.01, 5.893, 23.615], [7.969, 7.645, 23.246], [1.253, 7.645, 21.856], [2.716, 4.143, 23.246], [6.817, 2.398, 23.673], [6.5, 7.644, 21.858], [5.38, 2.397, 22.146], [6.819, 9.394, 23.673], [9.047, 0.62, 19.529], [2.664, 2.29, 19.619], [5.381, 9.394, 22.147], [7.702, 0.473, 17.921], [5.768, 9.322, 16.138], [0.13, 2.396, 22.143], [7.928, 2.588, 19.295], [7.967, 4.146, 23.246], [1.244, 0.645, 21.855], [1.141, 2.549, 18.311], [0.132, 5.897, 22.146], [5.22, 2.306, 19.961], [3.902, -0.055, 16.183], [3.975, 7.651, 21.665], [4.007, 2.395, 23.614], [4.586, 7.548, 12.942], [-0.245, 4.192, 17.941], [3.278, 7.19, 14.197], [1.874, 2.551, 11.999], [2.45, 0.232, 14.768], [-0.221, 0.082, 14.058], [9.944, 7.69, 11.736], [8.132, 8.892, 15.102], [6.911, 5.4, 13.295], [1.622, 8.51, 10.487], [7.492, 9.824, 13.354], [6.262, 6.044, 17.61], [9.775, 8.008, 15.956], [3.14, 5.981, 16.587], [3.937, 4.051, 15.537], [8.913, 9.506, 12.153], [-0.041, 4.213, 14.405], [0.099, 1.068, 11.691], [-0.003, 0.812, 18.188], [8.679, 0.74, 15.894], [10.49, 0.331, 9.732], [8.12, 2.026, 11.63], [0.999, 6.882, 15.768], [5.066, 7.819, 18.117]]}, "run_times": ["melt and quench of 2 cells with the learned potential PET-MAD, 64 runs (168 atoms): 3,122 to 6,261 s each on 4 vCPUs (AMD EPYC, Intel Xeon).", "r²SCAN relaxation, 127 runs (168 atoms): 114 to 1,164 s each on 16 vCPUs (AMD EPYC, Intel Xeon).", "HSE06 single point, 4 runs (168 atoms): 612 to 856 s each on 16 vCPUs (AMD EPYC, Intel Xeon)."]}